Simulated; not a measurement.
{"formula": "Cs2AgBiBr6", "space_group": "Fm-3m", "property": "an insulator's quasiparticle gap, as photoemission measures it", "method": {"name": "G₀W₀, starting from the crystal as relaxed in r²SCAN+rVV10", "program": "dft", "settings": {"start": "r²SCAN"}, "as_run": ["G₀W₀ from r²SCAN, by the DFT code, on the structure that r²SCAN+rVV10 relaxed in the DFT code, with the screening's full dependence on frequency and without spin–orbit coupling or phonons."], "by_quantity": ["band gap, least direct gap: G₀W₀ from r²SCAN"], "in_general": "One step of many-body perturbation theory corrects a starting functional's band edges for screened exchange and correlation. Excitons, phonons and spin–orbit coupling, which usually lower absorption edges, are left out. Started from r²SCAN it averaged 0.1 eV above 24 simple solids' measured gaps, and started from HSE06 0.3, scattering by 0.2. Those tests extrapolated the basis, where this calculation takes the DFT code's correction for it, and their errors needn't hold where compact d or f levels form a band edge. The DFT code calculates the quasiparticle levels. Our own scripts extrapolate them in k-points, apply the DFT code's correction for the incomplete basis, interpolate the corrections onto the crystal's denser bands, and for heavy atoms may estimate spin–orbit coupling from its effect in r²SCAN."}, "notes": ["G₀W₀ from r²SCAN, by the DFT code, on the structure that r²SCAN+rVV10 relaxed in the DFT code, with the screening's full dependence on frequency and without spin–orbit coupling or phonons."], "caution": "Some of these results are doubtful; see the notes after them.", "structure": {"cell": {"a": 11.236}, "sites": [["Cs", "8c", 0.25, 0.25, 0.25], ["Ag", "4a", 0, 0, 0], ["Bi", "4b", 0.5, 0.5, 0.5], ["Br", "24e", 0.2472, 0, 0]], "relaxed_in": "r²SCAN+rVV10", "starting_structure": "a calculated one from the Materials Project"}, "values": {"band_gap_by_G₀W₀_from_r²SCAN_in_eV": 2.83, "least_direct_gap_by_G₀W₀_from_r²SCAN_in_eV": 3.91, "excess_of_the_least_direct_gap_over_the_band_gap_by_G₀W₀_from_r²SCAN_in_eV": 1.08}, "notes_on_the_results": {"notes": ["Band gap by G₀W₀: 2.83 eV, indirect, from X to L. The least direct gap is 3.91 eV, at a point near k = (0.79, 0.47, 0.24). Here k is in the reciprocal axes of the conventional cell.", "In r²SCAN without rVV10, G₀W₀'s two edge states lie 1.61 eV apart. The quasiparticles' weights Z are 0.77 at the top and 0.79 at the bottom.", "Convergence: 16 k-points, with the screening and the empty bands cut off at 100 eV, give an unconverged 2.39 eV between the final edge states. Extrapolating the mesh, from 8 and 16 points, changes that by +0.03 eV. The DFT code's own correction for the incomplete basis, taken from two further runs on that finer mesh, one without it and one with it and with the program's own choice of bands and screening cutoff, changes those states' separation by +0.40 eV. An edge lies between the mesh's points, where the correction is interpolated. The numerical error is about ±0.25 eV, mostly from the basis. That error's share from the basis isn't measured for this crystal, but is taken as 40% of the correction, and at least 0.25 eV.", "The compact d levels of Ag converge very slowly with the basis in GW, so where they form a band edge, the gap rests on the DFT code's correction for that basis, and may be off by a few tenths of an eV. Spin–orbit coupling narrows r²SCAN's gap by 0.28 eV, and with its effect on each edge G₀W₀ would give about 2.55 eV."], "on_the_method": {"caveats": ["The compact d levels of Ag converge very slowly with the basis in GW, so where they form a band edge, the gap rests on the DFT code's correction for that basis, and may be off by a few tenths of an eV.", "An edge lies between the mesh's points, where the correction is interpolated. The numerical error is about ±0.25 eV, mostly from the basis. That error's share from the basis isn't measured for this crystal, but is taken as 40% of the correction, and at least 0.25 eV."], "uncertainty_of_the_calculation": {"band gap": "0.25 eV"}}}, "run_times": {"this_calculation": ["G₀W₀@r²SCAN quasiparticle energies with their ground state, 2 runs (10 atoms, 852 bands, 100 eV screening cutoff): 4.0 min (2×2×2 k-mesh) and 4.8 min (16 k-points) on 4 vCPUs (Intel Xeon).", "G₀W₀@r²SCAN quasiparticle energies without the basis correction, with their ground state (10 atoms, 16 k-points, 852 bands, 100 eV screening cutoff): 30 s on 4 vCPUs (Intel Xeon).", "G₀W₀@r²SCAN quasiparticle energies with the basis correction, with their ground state (10 atoms, 16 k-points, 459 bands, 101 eV screening cutoff): 27 s on 4 vCPUs (Intel Xeon).", "r²SCAN+rVV10 single point with band energies, 2 runs (10 atoms, 3×3×3 k-mesh, bands at 1 k-point): 16 to 25 s each on 4 vCPUs (Intel Xeon).", "r²SCAN single point, 2 runs (10 atoms): 5 s (3×3×3 k-mesh) and 10 s (5×5×5 k-mesh) on 4 vCPUs (Intel Xeon).", "r²SCAN single point with band energies, 6 runs (10 atoms, 3×3×3 k-mesh): from 11 s (bands at 11 k-points) to 17 s (bands at 22 k-points) on 4 vCPUs (Intel Xeon), summing to 78 s.", "r²SCAN+SOC single point with band energies (10 atoms, 3×3×3 k-mesh, with a search for the band edges over many further k-points): 1.9 min on 16 vCPUs (Intel Xeon).", "Together these used 79 vCPU-minutes."]}}